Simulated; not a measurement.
{"formula": "CsBiGeS4", "space_group": "P2_1/c", "property": "surface energy and band edges", "of": {"face": "(0 1 0)", "termination": "half a plane of S, with half a plane of S at 0.16 Å, S at 1.26 Å, Bi at 1.51 Å, Ge at 1.66 Å, Cs2S2 at 1.82 Å, Ge at 1.98 Å, Bi at 2.12 Å, S at 2.38 Å and 2 S at 3.45 Å beneath it as cut"}, "method": {"name": "r²SCAN+rVV10 on a slab, with HSE06 for the band edges that are marked so", "program": "dft", "known_error": "In our tests on ten faces, ionisation energies were on average 0.4 eV off in HSE06 and 0.8 in r²SCAN, and up to 1.1 and 1.7 too low (MgO), and seven faces' affinities 0.3 and 0.4 eV off on average, and up to 0.9 and 1.2; the surface energy is untested."}, "notes": ["The band edges are the crystal's own, and leave out the face's states in the gap.", "The cut isn't flat, but goes round some atoms.", "The slab is bare and stoichiometric. A learned potential (PET-OMat) chose its cut and starting positions, from which r²SCAN+rVV10 relaxed it, with its middle held. A reconstruction may have been missed.", "The remaining notes are on the crystal's structure and ground state.", "Without spin–orbit coupling, the gap in r²SCAN+rVV10 of a compound of Pb, Bi or Po can be far wider than the real one, as it is in PbTe and Bi₂Te₃.", "With spin–orbit coupling a gap in r²SCAN+rVV10 is usually too narrow, so it needn't be nearer the real one than the gap without."], "caution": "Some of these results are doubtful; see the notes after them.", "values": {"surface_energy_J_per_m2": 0.34, "ionisation_energy_eV": 6.04, "electron_affinity_eV": 3.94, "ionisation_energy_hse06_eV": 6.36, "electron_affinity_hse06_eV": 3.78, "gap_at_face_eV": 1.44, "filled_surface_states_above_valence_top_eV": 0.67, "tensile_surface_stress_averaged_over_directions_N_per_m": 0.0, "outer_atoms_move_out_from_slab_middle_A": {"S": -0.17}}, "structure": {"cell": {"a": 6.543, "b": 6.847, "c": 18.995, "beta": 111.41}, "sites": [["Cs", "4e", 0.2103, 0.2523, 0.4667], ["Bi", "4e", 0.3166, 0.7054, 0.2766], ["Ge", "4e", 0.1228, 0.2267, 0.6621], ["S", "4e", 0.1471, 0.1689, 0.7806], ["S", "4e", 0.2267, 0.7547, 0.4096], ["S", "4e", 0.3127, 0.5157, 0.1402], ["S", "4e", 0.3007, 0.008, 0.1496]], "relaxed_in": "r²SCAN+rVV10", "starting_structure": "a measured one from the Crystallography Open Database", "slab": {"atoms": 84, "thickness_A": 20.5, "surface_cell": {"a": 6.54, "b": 17.69, "gamma": 88.7}}}, "ground_state": {"method": "r²SCAN+rVV10", "program": "dft", "energy_above_hull_meV_per_atom": 0, "magnetic_order": "none"}, "notes_on_the_results": {"notes": ["Relaxing moves Bi atoms by up to 1.1 Å, so the values are of a face that has rearranged, and may no longer end as it was cut.", "The cut breaks 6.9 Cs–S (3.59 to 3.71 Å) and 3.5 Bi–S (2.80 to 2.89 Å) bonds per nm², besides 1.7 Bi–S (3.15 Å) contacts, for the two new faces together.", "The values leave out spin–orbit coupling, which takes the crystal's gap from 2.11 to 1.74 eV, and can move both band edges."]}, "run_times": {"this_property": ["The learned potential PET-OMat, first guess at the structure, which DFT may not use (28 atoms): 15 s on 4 vCPUs (AMD EPYC).", "The learned potential PET-OMat, screening and relaxations of candidate slabs, 3 runs (at most 128 atoms): from 1.8 min (1 face) to 12 min (14 faces) on 16 vCPUs (AMD EPYC), summing to 17 min.", "r²SCAN+rVV10 relaxation in a fixed cell, 2 runs (cell with vacuum, 7 steps): 98 s (28 atoms, 9 k-points) and 2.0 min (56 atoms, 3 k-points) on 4 vCPUs (Intel Xeon 6975P-C).", "r²SCAN+rVV10 relaxation in a fixed cell, 3 runs (cell with vacuum): from 48 s (56 atoms, 9 k-points, 2 steps) to 2.8 min (84 atoms, 3 k-points, 9 steps) on 16 vCPUs (Intel Xeon), summing to 4.9 min.", "r²SCAN+rVV10 relaxation in a fixed cell (56 atoms, 3 k-points, cell with vacuum, 8 steps): 5 s on one H100 GPU.", "r²SCAN+rVV10 single point, 5 runs (28 atoms): from 37 s (24 k-points) to 62 s (12 k-points, cell with vacuum) on 4 vCPUs (Intel Xeon), summing to 3.7 min.", "r²SCAN+rVV10 single point, 5 runs (cell with vacuum): from 18 s (56 atoms, 2 k-points) to 1.8 min (84 atoms, 8 k-points) on 16 vCPUs (Intel Xeon), summing to 4.3 min.", "r²SCAN+rVV10 single point, 2 runs (56 atoms, cell with vacuum): 4 s (6 k-points) and 4 s (8 k-points) on one H100 GPU.", "r²SCAN+rVV10 single point with band energies, 4 runs: from 19 s (28 atoms, 18 k-points, bands at 1 k-point) to 2.5 min (84 atoms, 8 k-points, bands at 17 k-points, cell with vacuum) on 16 vCPUs (Intel Xeon), summing to 6.5 min.", "r²SCAN+rVV10 single point with band energies (28 atoms, 12 k-points, bands at 1 k-point): 33 s on 4 vCPUs (Intel Xeon).", "HSE06 single point with band energies (28 atoms, 12 k-points, bands at 2 k-points): 53 s on 32 vCPUs (Intel Xeon).", "HSE06 single point, 3 runs (cell with vacuum): from 41 s (28 atoms, 4 k-points) to 2.0 min (56 atoms, 2 k-points) on 16 vCPUs, summing to 3.6 min.", "Together these used 11 vCPU-hours and 13 s of an H100.", "These runs were for 3 cuts of its faces together."]}}